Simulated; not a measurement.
{"material": "amorphous Ta₉₃Hf₇ oxide", "family": "amorphous high-κ oxides", "design": {"base": "Ta", "second": "Hf", "second_percent": 7, "third": null, "third_percent": 0, "fourth": null, "fourth_percent": 0, "nitrogen": 0}, "nominal_atomic_percent": {"Hf": 2.02, "O": 71.14, "Ta": 26.84}, "method": "One cell of this glass, which learned potentials quenched from the melt and DFT then relaxed. One cell's values scatter about the glass's. Springs kept the hot anions from pairing. So fast a quench leaves more disorder than a real glass has, and the composition may really crystallise or unmix. VASP then calculated the cells in r²SCAN+rVV10 at one k-point, without spin. A cell counts as relaxed if no force is over 0.15 eV/Å. A learned potential proposes how the ions follow a strain or a field, and directions in which it slides are pinned. That can leave one cell's modulus a fifth too high. The moduli are Voigt's averages, an upper bound. Neighbours are counted within 1.32 times the cation's usual distance to its three nearest anions, and their means are over the cations. The mean bond length averages each kind of bond's median. The formation energy is from the elements' crystals and molecules, whose runs had their own cutoff and k-meshes, with no correction. The electrons' responses are plain r²SCAN's. The spectrum is of independent electrons on a finer mesh, with the empty bands raised by HSE06's shift. Tauc's line is fitted where α is 30,000 to 200,000 per cm, and no gap is given where it ends well below the cells' lowest transitions. The index is at 633 nm, from ε∞ in a finite field, with that spectrum's dispersion.", "check_against_measurements": {"summary": "Against measurements on dense films and bulk glasses of oxides and oxynitrides, this method's mean error, and its root-mean-square error in a change, were: density 1% low and 5% (45 cases); Young's modulus 18% low and 21% (29 cases); index 1% high and 3% (34 cases); dielectric constant κ 3% low and 37% (76 cases); Tauc gap 13% low and 23% (31 cases, and 1 with no value). Over amorphous materials of all sorts, they were 1% high and 2% for 50 bond lengths, and 1% high and 13% for 53 coordination numbers. No formation energy or thermal conductivity was compared.", "properties": {"density": {"bar": "met", "least_change_taken_as_resolved": "12%"}, "Young's modulus": {"bar": "missed, with an error in a change of 21% (23% among films), against a bar of 11% and 64% for predicting no change", "least_change_taken_as_resolved": "26%"}, "refractive index": {"bar": "missed, with an error in a change of 4.1% among films, against a bar of 3.5% and 19% for predicting no change", "least_change_taken_as_resolved": "7%"}, "dielectric constant κ": {"bar": "missed, with an error in a change of 37% (45% among films), against a bar of 15% and 90% for predicting no change", "least_change_taken_as_resolved": "57%"}, "Tauc gap": {"bar": "missed, with an error in a change of 23%, against a bar of 9% and 39% for predicting no change", "least_change_taken_as_resolved": "26%"}, "mean bond length": {"bar": "missed, with an error in a change of 2.7% among films, against a bar of 2% and 22% for predicting no change", "least_change_taken_as_resolved": "4%"}, "mean coordination number": {"bar": "missed, with an error in a change of 13% (15% among films), against a bar of 10% and 69% for predicting no change", "least_change_taken_as_resolved": "17%"}}}, "atoms_in_the_cell": {"Hf": 2, "O": 69, "Ta": 26}, "density_g_per_cm3": 7.243, "mean_coordination": 5.571, "mean_bond_length_angstrom": 1.963, "formation_energy_ev_per_atom": -3.054, "static_dielectric_constant": 19.101, "refractive_index": 2.058, "tauc_gap_ev": 4.799, "electronic_dielectric_constant": 4.065, "hse06_gap_between_levels_at_gamma_ev": 4.925, "failures": ["It gave no elastic constants. They came out unstable, which this method's noise can cause."], "structure_from_the_learned_potential": {"cubic_cell_side_angstrom": 11.345, "positions_angstrom": {"Hf": [[5.564, 5.185, 1.831], [5.822, 4.596, 9.912]], "O": [[4.213, 10.759, 8.984], [3.623, 8.738, 0.853], [4.923, 1.757, 2.456], [8.371, 6.484, 7.187], [5.473, 8.69, 10.248], [0.718, 11.138, 1.723], [10.12, 6.259, 3.456], [2.668, 10.695, 6.731], [3.81, 5.771, 6.189], [9.757, 5.59, 0.218], [1.924, 5.424, 8.499], [10.621, 3.145, 9.102], [8.125, 7.892, 4.625], [2.639, 6.877, 4.012], [4.18, 3.396, 9.185], [5.731, 6.951, 5.238], [0.984, 7.747, 1.97], [5.316, 3.637, 0.314], [3.597, 1.881, 4.732], [2.231, 9.603, 3.381], [8.78, 7.752, 9.818], [4.319, 1.34, 7.371], [5.743, 1.247, 9.897], [0.354, 4.928, 2.101], [7.343, 4.228, 2.04], [4.385, 5.951, 9.352], [3.824, 6.389, 1.389], [0.671, 6.5, 11.178], [3.545, 1.469, 11.158], [1.24, 3.656, 4.457], [2.717, 7.72, 9.901], [7.769, 10.216, 10.189], [5.471, 0.007, 5.269], [10.332, 4.872, 5.546], [7.665, 5.186, 5.084], [7.202, 1.737, 0.768], [6.545, 10.798, 7.799], [0.363, 10.835, 8.235], [1.867, 1.555, 9.043], [9.415, 0.847, 7.914], [6.094, 2.953, 5.374], [7.814, 4.421, 9.588], [0.295, 8.232, 8.451], [5.903, 6.124, 11.248], [10.176, 10.256, 3.418], [4.502, 8.468, 3.709], [0.54, 1.874, 6.792], [9.385, 7.831, 1.344], [10.599, 9.688, 11.013], [1.117, 0.914, 4.329], [9.641, 3.294, 3.302], [4.668, 8.994, 6.419], [7.008, 9.851, 3.149], [9.098, 9.324, 7.634], [10.534, 5.91, 9.002], [10.895, 0.97, 10.561], [0.319, 9.89, 5.471], [8.708, 10.46, 1.24], [8.448, 11.047, 5.286], [2.279, 8.042, 6.574], [7.39, 1.349, 3.402], [5.086, 4.773, 3.745], [5.533, 10.972, 0.5], [2.766, 3.413, 6.849], [9.427, 3.143, 0.246], [6.523, 6.939, 2.371], [10.469, 7.482, 6.286], [5.62, 4.664, 7.449], [9.639, 1.102, 2.105]], "Ta": [[9.637, 7.45, 8.093], [1.131, 6.828, 9.447], [8.931, 8.972, 11.257], [3.731, 1.478, 9.2], [1.17, 9.586, 7.048], [10.531, 0.032, 0.732], [8.436, 11.072, 3.25], [4.321, 7.395, 10.951], [10.944, 4.436, 3.811], [5.909, 4.925, 5.486], [1.905, 2.316, 5.517], [10.868, 6.532, 1.472], [5.436, 1.613, 4.308], [2.802, 7.981, 2.413], [6.442, 8.101, 3.741], [11.326, 1.378, 8.576], [8.419, 2.746, 1.773], [4.626, 10.799, 6.962], [8.356, 10.906, 7.139], [3.73, 7.535, 5.43], [9.215, 6.458, 5.317], [5.266, 1.587, 0.612], [9.587, 4.394, 10.102], [3.605, 4.771, 7.833], [0.694, 10.619, 3.658], [5.948, 10.593, 10.074]]}}, "structure_relaxed_by_dft": {"cubic_cell_side_angstrom": 11.223, "positions_angstrom": {"Hf": [[5.522, 5.126, 1.813], [5.784, 4.498, 9.765]], "O": [[4.095, 10.593, 8.913], [3.563, 8.688, 0.738], [4.883, 1.695, 2.447], [8.358, 6.361, 7.185], [5.574, 8.578, 10.164], [0.734, 11.044, 1.504], [10.036, 6.283, 3.474], [2.515, 10.438, 6.627], [3.792, 5.563, 6.084], [9.823, 5.565, 0.317], [1.879, 5.331, 8.529], [10.545, 3.145, 8.984], [8.081, 7.83, 4.666], [2.503, 6.869, 3.949], [4.045, 3.306, 9.108], [5.688, 6.831, 5.233], [0.889, 8.063, 2.139], [5.215, 3.597, 0.323], [3.566, 1.784, 4.695], [2.542, 9.771, 3.168], [8.497, 7.61, 9.777], [4.138, 1.276, 7.266], [5.639, 1.262, 9.754], [0.564, 5.146, 2.163], [7.321, 4.237, 2.017], [4.341, 5.864, 9.274], [3.832, 6.376, 1.365], [0.785, 6.747, 11.187], [3.445, 1.405, 11.064], [1.361, 3.591, 4.286], [2.807, 7.726, 9.669], [7.757, 10.227, 9.968], [5.429, 11.156, 5.234], [10.418, 4.898, 5.534], [7.669, 5.109, 5.089], [7.14, 1.784, 0.718], [6.365, 10.649, 7.72], [0.093, 10.709, 7.747], [1.717, 1.387, 8.887], [9.112, 0.97, 7.844], [6.057, 2.857, 5.415], [7.792, 4.363, 9.564], [0.248, 8.235, 8.481], [5.918, 6.028, 11.11], [10.086, 10.085, 3.217], [4.463, 8.289, 3.662], [0.387, 1.929, 6.607], [9.157, 7.77, 1.425], [10.369, 9.478, 10.922], [1.04, 0.818, 4.22], [9.661, 3.328, 3.245], [4.558, 8.823, 6.323], [6.91, 9.759, 3.15], [8.916, 9.224, 7.632], [10.486, 5.916, 9.039], [10.625, 0.864, 10.293], [0.492, 9.448, 5.057], [8.459, 10.399, 1.195], [8.398, 10.912, 5.245], [2.217, 7.774, 6.608], [7.359, 1.397, 3.38], [5.097, 4.654, 3.731], [5.52, 10.844, 0.487], [2.635, 3.328, 6.78], [9.445, 3.086, 0.308], [6.507, 6.874, 2.356], [10.414, 7.528, 6.33], [5.58, 4.573, 7.47], [9.548, 1.071, 2.108]], "Ta": [[9.518, 7.407, 8.154], [1.179, 6.853, 9.408], [8.659, 8.862, 11.2], [3.568, 1.388, 9.128], [0.992, 9.298, 6.81], [10.34, 0.007, 0.644], [8.387, 10.942, 3.24], [4.349, 7.298, 10.794], [10.956, 4.479, 3.764], [5.898, 4.822, 5.491], [1.851, 2.223, 5.396], [10.789, 6.667, 1.554], [5.414, 1.545, 4.29], [2.825, 8.035, 2.363], [6.413, 8.004, 3.753], [11.055, 1.35, 8.349], [8.351, 2.717, 1.812], [4.447, 10.626, 6.884], [8.181, 10.797, 7.098], [3.654, 7.347, 5.381], [9.194, 6.411, 5.346], [5.204, 1.56, 0.605], [9.563, 4.346, 10.08], [3.489, 4.656, 7.781], [0.79, 10.426, 3.397], [5.914, 10.497, 9.91]]}}, "run_times": ["melt and quench on the learned potential PET-MAD-S 1.6 (with VASP's single points, to correct its pressure), 6 runs (97 atoms): 2,884 to 7,104 s each on 4 vCPUs (AMD EPYC, Intel Xeon).", "r²SCAN+rVV10 relaxation in VASP, 6 runs (97 atoms): 416 to 1,579 s each on 16 vCPUs (AMD EPYC, Intel Xeon).", "r²SCAN response to a field in VASP, 4 runs (97 atoms): 1,518 to 3,683 s each on 16 vCPUs (AMD EPYC).", "r²SCAN+rVV10 force constants in VASP, 4 runs (97 atoms): 563 to 816 s each on 16 vCPUs (AMD EPYC).", "r²SCAN+rVV10 elastic constants in VASP, with no result: 801 s on 16 vCPUs (Intel Xeon).", "HSE06 levels in VASP, 4 runs (97 atoms): 226 to 319 s each on 16 vCPUs (AMD EPYC, Intel Xeon).", "r²SCAN optical spectrum in VASP, 4 runs (97 atoms): 452 to 949 s each on 16 vCPUs (AMD EPYC, Intel Xeon).", "r²SCAN+rVV10 elastic constants in VASP, 5 runs (97 atoms): 601 to 1,226 s each on 16 vCPUs (AMD EPYC)."]}